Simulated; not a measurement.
{"formula": "YRhO3", "space_group": "Pnma", "property": "electronic permittivity and Born charges", "method": {"name": "HSE06 perturbation theory, with the ions held, on the structure from r²SCAN", "program": "dft", "known_error": "In our tests of HSE06 on 19 crystals without moments, the electronic permittivity was typically 2% from the measured one, and at worst 35% too low."}, "notes": ["The indices and the reflectance, at normal incidence, hold well below the gap and above the vibrations, and the polarisability is by Clausius and Mossotti's relation. A single permittivity is a mean over directions, and the single index and the reflectance follow from the mean electronic permittivity. The principal indices are listed lowest first, and the birefringence is their spread.", "Tensors have x along a and y in the plane of a and b, and a Born tensor is that of the atom at its site's listed position, with a row for each direction of the field. An element's sites are numbered in the structure's order.", "The structure's stability wasn't tested in HSE06.", "The remaining notes are on the crystal's structure and ground state.", "In our tests on compounds of Rh, Ir, Pd, Pt or Au with oxygen or a halogen, the gap in r²SCAN was typically 30 to 50% narrower than HSE06's, which may itself be too wide."], "caution": "Some of these results are doubtful; see the notes after them.", "values": {"electronic_permittivity": 6.15, "refractive_index": 2.48, "principal_refractive_indices": [2.441, 2.458, 2.543], "birefringence": 0.101, "reflectance_below_the_gap": 0.181, "electronic_polarisability_Å3_per_formula_unit": 8.6, "electronic_permittivity_tensor": [[6.46, 0, 0], [0, 5.96, 0], [0, 0, 6.04]], "born_charges_e": [{"site": "Y", "mean": 4.01, "tensor": [[4.14, 0, 0.22], [0, 3.82, 0], [0.24, 0, 4.06]]}, {"site": "Rh", "mean": 2.37, "tensor": [[2.66, -0.25, -0.53], [-0.54, 2.38, -0.75], [0.38, 0.38, 2.07]]}, {"site": "O1", "mean": -2.09, "tensor": [[-1.42, 0, -0.47], [0, -3.21, 0], [-0.48, 0, -1.64]]}, {"site": "O2", "mean": -2.15, "tensor": [[-2.69, 0.14, 0.85], [0.06, -1.49, -0.08], [0.95, -0.21, -2.25]]}]}, "structure": {"cell": {"a": 5.751, "b": 7.586, "c": 5.227}, "sites": [["Y", "4c", 0.0836, 0.25, 0.4705], ["Rh", "4a", 0, 0, 0], ["O", "4c", 0.4489, 0.25, 0.6317], ["O", "8d", 0.1907, 0.5615, 0.6775]], "relaxed_in": "r²SCAN", "starting_structure": "a calculated one from the Materials Project"}, "ground_state": {"method": "r²SCAN", "program": "dft", "energy_above_hull_meV_per_atom": 0, "magnetic_order": "none"}, "notes_on_the_results": {"notes": ["Where the gap without exact exchange is narrow or closed, as it is here, HSE06's electronic permittivity can be far off."]}, "run_times": {"this_property": ["HSE06 single point (20 atoms, 36 k-points): 26 s on 16 vCPUs (Intel Xeon).", "HSE06 DFPT permittivity and Born charges with their ground state (20 atoms, 36 k-points, further k-points of its own for the field's response): 1.8 min on 16 vCPUs (AMD EPYC).", "Together these used 36 vCPU-minutes."]}}